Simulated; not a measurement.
{"formula": "ZnC4O4·2H2O", "space_group": "C2/c", "property": "elastic stiffness", "method": {"name": "r²SCAN, from the stresses under strains of about 1% with the atoms relaxed, at 0 K", "program": "dft", "known_error": "In our tests of r²SCAN on semiconductors and insulators without moments, the bulk modulus was typically 6% from the measured one (167 crystals), and the shear modulus 4%, mostly too high (57)."}, "notes": ["The constants are the independent ones, in Voigt's notation, with x along a and y in the plane of a and b.", "The first three moduli are a polycrystal's, as Hill's means of Reuss's and Voigt's bounds, and they give the sound speeds and the Debye temperature. The hydrostatic bulk modulus is a single crystal's, in the limit of zero pressure. The minimum conductivity is Cahill's estimate of what vibrations alone would carry in the same solid fully disordered, at high temperature, and isn't the crystal's.", "An elastically stable crystal can still have unstable vibrations.", "The remaining notes are on the crystal's structure and ground state.", "The gap in r²SCAN is typically 20 to 30% too narrow, by our tests."], "caution": "Some of these results are doubtful; see the notes after them.", "structure": {"cell": {"a": 13.133, "b": 7.17, "c": 7.753, "beta": 123.65}, "sites": [["Zn", "4c", 0.25, 0.25, 0], ["H", "8f", 0.0268, 0.1862, 0.941], ["H", "8f", 0.1388, 0.0782, 0.1329], ["C", "8f", 0.0417, 0.3716, 0.3401], ["C", "8f", 0.1397, 0.3817, 0.5564], ["O", "8f", 0.1068, 0.1293, 0.9952], ["O", "8f", 0.1257, 0.2876, 0.6797], ["O", "8f", 0.2301, 0.4824, 0.6057]], "relaxed_in": "r²SCAN", "starting_structure": "a measured one from the Crystallography Open Database"}, "values": {"bulk_modulus_GPa": 37.0, "shear_modulus_GPa": 13.5, "young_modulus_GPa": 36.1, "poisson_ratio": 0.34, "elastically_stable": true, "elastic_constants_GPa": {"C11": 50.7, "C12": 25.3, "C13": 40.4, "C22": 25.1, "C23": 35.4, "C33": 171, "C44": 12.6, "C55": 13.2, "C66": 15.6, "C15": 4.9, "C25": 0.6, "C35": 20.5, "C46": -4.7}, "density_g_per_cm3": 2.33, "hydrostatic_bulk_modulus_GPa": 24.1, "bulk_modulus_bounds_GPa": [24.1, 49.9], "shear_modulus_bounds_GPa": [9.0, 18.0], "universal_anisotropy_index": 6.0, "bulk_over_shear_modulus": 2.74, "young_moduli_along_x_y_z_GPa": [23.8, 9.5, 91.6], "linear_compressibilities_along_x_y_z_per_TPa": [-0.3, 45.8, -4.09], "longitudinal_sound_speed_km_per_s": 4.86, "transverse_sound_speed_km_per_s": 2.41, "mean_sound_speed_km_per_s": 2.7, "debye_temperature_K": 372, "minimum_lattice_thermal_conductivity_W_per_m_K": 1.1}, "ground_state": {"method": "r²SCAN", "program": "dft", "energy_above_hull_meV_per_atom": 222, "magnetic_order": "none"}, "notes_on_the_results": {"notes": ["The crystal is so anisotropic that its polycrystal's moduli are only a rough guide."]}, "run_times": {"this_property": ["r²SCAN relaxation in a fixed cell for the elastic constants, 9 runs (30 atoms, 72 k-points): from 8 s (1 step) to 27 s (6 steps) on 16 vCPUs (AMD EPYC), summing to 2.7 min."]}}